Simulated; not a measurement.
{"formula": "La6As5Te", "space_group": "C2/m", "property": "surface energy and work function", "of": {"face": "(0 1 0)", "terminations": ["2 As, with 2 La at 0.11 Å beneath it as cut", "La2AsTe, with 2 As at 2.18 Å beneath it as cut"]}, "method": {"name": "r²SCAN+rVV10 on a slab", "program": "dft", "known_error": "In our r²SCAN tests, work functions were 0.2 eV too low on average and up to 0.7 (37 faces of 16 crystals), and five elements' mean surface energies within 21% of measurement; compounds' are untested."}, "notes": ["The surface stress is rough: in our test on one face of a metal, it went from 0.8 to 1.9 N/m with the mesh and the thickness.", "The cut breaks 11.0 La–As (3.09 to 3.12 Å) and 3.7 La–Te (3.22 Å) bonds per nm², for the two new faces together.", "The slab's two sides differ, so its energy and stress are their means, and any pair of numbers is in the order of the terminations.", "The slab is bare and stoichiometric. A learned potential (PET-OMat) chose its cut and starting positions, from which r²SCAN+rVV10 relaxed it, with its middle held. A reconstruction may have been missed, and no other thickness was tried.", "The values leave out spin–orbit coupling."], "values": {"mean_surface_energy_J_per_m2": 1.22, "work_function_eV": [3.19, 3.01], "mean_tensile_surface_stress_averaged_over_directions_N_per_m": 0.9, "outer_atoms_move_out_from_slab_middle_A": [{"As": -0.06}, {"La": -0.19, "As": -0.12, "Te": 0.25}]}, "structure": {"cell": {"a": 7.621, "b": 13.199, "c": 7.614, "beta": 109.51}, "sites": [["La", "4i", 0.2395, 0, 0.7574], ["La", "8j", 0.2409, 0.1733, 0.2432], ["As", "2a", 0, 0, 0], ["As", "4g", 0, 0.3368, 0], ["As", "4h", 0, 0.1672, 0.5], ["Te", "2d", 0, 0.5, 0.5]], "relaxed_in": "r²SCAN+rVV10", "starting_structure": "a calculated one from the Alexandria database", "slab": {"atoms": 24, "thickness_A": 13.2, "surface_cell": {"a": 7.61, "b": 7.62, "gamma": 70.5}}}, "ground_state": {"method": "r²SCAN+rVV10", "program": "dft", "energy_above_hull_meV_per_atom": 0, "magnetic_order": "none"}, "run_times": {"this_property": ["The learned potential PET-OMat, first guess at the structure, which DFT may not use (12 atoms): 8 s on 4 vCPUs (AMD EPYC).", "The learned potential PET-OMat, screening and relaxations of candidate slabs, 3 runs (at most 112 atoms): from 42 s (1 face) to 2.9 min (17 faces) on 16 vCPUs, summing to 4.3 min.", "r²SCAN+rVV10 relaxation in a fixed cell, 3 runs (cell with vacuum, 4 steps): from 74 s (24 atoms, 25 k-points) to 2.3 min (48 atoms, 15 k-points) on 16 vCPUs (Intel Xeon), summing to 5.5 min.", "r²SCAN+rVV10 single point, 6 runs: from 1.9 min (12 atoms, 735 k-points) to 2.4 min (12 atoms, 640 k-points) on 16 vCPUs (Intel Xeon), summing to 13 min.", "Together these used 6.2 vCPU-hours.", "These runs were for 3 cuts of its faces together."]}}